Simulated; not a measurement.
{"formula": "ZrGa2", "space_group": "Cmmm", "property": "shifts of the vibrations at Γ with pressure", "method": {"name": "harmonic modes at Γ, from force constants by perturbation theory in r²SCAN, in cells with 2% less and more volume, with the shape and atoms relaxed", "program": "The DFT code, with our own scripts for the modes and their slopes", "known_error": "In our only test on a metal, Sb, the slope was nearly twice the measured one, while in 14 insulators without moments, half of 62 measured slopes, all under 10 cm⁻¹ per GPa, were met within 0.4."}, "notes": ["A Grüneisen parameter is −d ln ν/d ln V, and a slope is that times the frequency over the bulk modulus, both at zero pressure and 0 K.", "In our tests, two codes' Grüneisen parameters differed by up to 0.15 for lines above 170 cm⁻¹, and mostly by up to 0.4 for those from 90 to 150, and none under 90 was compared. For a line near 90 cm⁻¹ that pressure softens fast, they were −5.9 and −4.4.", "In our tests on 20 non-magnetic metals in r²SCAN, 1.5 times the k-points along each axis changed the highest line's Grüneisen parameter by 3% or less in 18, and by 10 and 14% in the other two.", "The k-points can move a metal's low modes far: in our tests a denser mesh raised one by half in one metal, and made a large imaginary one real in another.", "The remaining notes are on the crystal's structure and ground state.", "A real form can lie above another if it is made at high pressure or temperature. DFT can also misrank two forms, as r²SCAN puts rutile above anatase, and hcp Co above bcc."], "caution": "Some of these results are doubtful; see the notes after them.", "values": {"highest_mode_slope_cm-1_per_GPa": 3.6, "highest_mode_gruneisen_parameter": 1.62, "least_gruneisen_parameter_of_modes_from_50_cm-1": 1.1, "modes": [{"frequency_cm-1": 105, "symmetry": "B1u", "allowed_in": "infrared", "gruneisen_parameter": 1.5, "slope_cm-1_per_GPa": 1.4, "kinetic_energy_and_motion": "Ga 92%"}, {"frequency_cm-1": 107, "symmetry": "B3u", "allowed_in": "infrared", "gruneisen_parameter": 1.7, "slope_cm-1_per_GPa": 1.6, "kinetic_energy_and_motion": "Ga 93%"}, {"frequency_cm-1": 124, "symmetry": "B2u", "allowed_in": "infrared", "gruneisen_parameter": 1.9, "slope_cm-1_per_GPa": 2.2, "kinetic_energy_and_motion": "Ga 81%, Zr 19%"}, {"frequency_cm-1": 135, "symmetry": "B3g", "allowed_in": "Raman", "gruneisen_parameter": 1.6, "slope_cm-1_per_GPa": 2.0, "kinetic_energy_and_motion": "Ga 71%, Zr 29%"}, {"frequency_cm-1": 144, "symmetry": "Ag", "allowed_in": "Raman", "gruneisen_parameter": 1.3, "slope_cm-1_per_GPa": 1.7, "kinetic_energy_and_motion": "Ga 96%"}, {"frequency_cm-1": 148, "symmetry": "B1g", "allowed_in": "Raman", "gruneisen_parameter": 1.1, "slope_cm-1_per_GPa": 1.6, "kinetic_energy_and_motion": "Ga 59%, Zr 41%"}, {"frequency_cm-1": 159, "symmetry": "B2u", "allowed_in": "infrared", "gruneisen_parameter": 1.7, "slope_cm-1_per_GPa": 2.5, "kinetic_energy_and_motion": "Ga 100%"}, {"frequency_cm-1": 164, "symmetry": "B3u", "allowed_in": "infrared", "gruneisen_parameter": 1.7, "slope_cm-1_per_GPa": 2.5, "kinetic_energy_and_motion": "Ga 88%"}, {"frequency_cm-1": 187, "symmetry": "B1u", "allowed_in": "infrared", "gruneisen_parameter": 1.49, "slope_cm-1_per_GPa": 2.6, "kinetic_energy_and_motion": "Ga 96%"}, {"frequency_cm-1": 211, "symmetry": "Ag", "allowed_in": "Raman", "gruneisen_parameter": 1.78, "slope_cm-1_per_GPa": 3.5, "kinetic_energy_and_motion": "Zr 96%"}, {"frequency_cm-1": 215, "symmetry": "B3g", "allowed_in": "Raman", "gruneisen_parameter": 1.76, "slope_cm-1_per_GPa": 3.5, "kinetic_energy_and_motion": "Zr 71%, Ga 29%"}, {"frequency_cm-1": 221, "symmetry": "B2u", "allowed_in": "infrared", "gruneisen_parameter": 1.55, "slope_cm-1_per_GPa": 3.1, "kinetic_energy_and_motion": "Ga 59%, Zr 41%"}, {"frequency_cm-1": 223, "symmetry": "B1g", "allowed_in": "Raman", "gruneisen_parameter": 1.84, "slope_cm-1_per_GPa": 3.8, "kinetic_energy_and_motion": "Zr 59%, Ga 41%"}, {"frequency_cm-1": 229, "symmetry": "B3u", "allowed_in": "infrared", "gruneisen_parameter": 1.6, "slope_cm-1_per_GPa": 3.4, "kinetic_energy_and_motion": "Ga 59%, Zr 41%"}, {"frequency_cm-1": 245, "symmetry": "B1u", "allowed_in": "infrared", "gruneisen_parameter": 1.62, "slope_cm-1_per_GPa": 3.6, "kinetic_energy_and_motion": "Ga 51%, Zr 49%"}], "bulk_modulus_GPa": 109, "percent_change_of_axes_for_1_percent_of_volume": {"a": 0.31, "b": 0.38, "c": 0.31}}, "structure": {"cell": {"a": 3.98, "b": 12.92, "c": 4.131}, "sites": [["Zr", "4i", 0, 0.3506, 0], ["Ga", "2a", 0, 0, 0], ["Ga", "2c", 0.5, 0, 0.5], ["Ga", "4j", 0, 0.1789, 0.5]], "relaxed_in": "r²SCAN", "starting_structure": "a measured one from the Crystallography Open Database"}, "ground_state": {"method": "r²SCAN", "program": "dft", "energy_above_hull_meV_per_atom": 26, "magnetic_order": "none"}, "notes_on_the_results": {"notes": ["If it's really a metal, free electrons largely hide the infrared lines.", "A separate calculation of its harmonic spectrum, by frozen waves, found no imaginary mode at its own wavevectors.", "The remaining notes are on the crystal's structure and ground state.", "The crystal lies 26 meV per atom above another structure of this formula, one from our own calculations in space group Imma."]}, "run_times": {"this_property": ["r²SCAN relaxation in a fixed cell, 6 runs (6 atoms, 864 k-points): from 8 s (2 steps) to 20 s (3 steps) on 16 vCPUs (Intel Xeon), summing to 81 s.", "r²SCAN DFPT Γ-point phonons with their ground state, 3 runs (6 atoms, 864 k-points): 7.7 to 11 min each on 16 vCPUs (Intel Xeon), summing to 29 min.", "Together these used 8.0 vCPU-hours."]}}